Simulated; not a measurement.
{"material": "amorphous Y₀.₈Pr₀.₂O₁.₅ on monolayer MoS₂", "family": "amorphous insulators on monolayer channels", "design": {"channel": "MoS2", "host": "Y", "guest": "Pr", "share": 0.2, "nitrogen": 0}, "what": "one periodic stack of amorphous Y₀.₈Pr₀.₂O₁.₅ and monolayer MoS₂, with two interfaces", "formula": "Mo12Pr9Y35H8O70S24", "method": "A stack is periodic, with one perfect trigonal prismatic sheet of 12 formula units between the two faces of a film of the insulator. The film was melted and quenched alone by the learned potential PET-MAD, with every mass set to 25 u, and four hydrogens on each face, which extra anions balance (two H₂O in an oxide). Restraints kept it within 21 Å, the anions apart, and each hydrogen on an anion near its face. That potential, with D3's dispersion, laid the sheet on the film and set the stack's height. Then r²SCAN+rVV10 relaxed its atoms for up to about eight steps at Γ, and r²SCAN at one other k-point lined up the sheet and the film's middle by the potentials at their atoms. The insulator's edges are medians over 6 cells of the glass alone, which PET-MAD quenched and r²SCAN relaxed. They are from PBE0 with 1/ε∞ of exact exchange, in one snapshot of PET-MAD's zero-point and 300 K vibrations. The sheet is cut from the 2H crystal, as r²SCAN+rVV10 relaxes that. Its edges are the free sheet's in HSE06, each moved as spin–orbit coupling moves r²SCAN's. The code is our DFT code, but for the crystal, the spin–orbit shifts and the glass's ε∞, which are VASP's.", "check_against_measurements": {"summary": "This method failed its check, against 20 barriers for holes by photoemission on MoS₂ and WS₂ of one or more layers. A change of insulator was 1.31 eV off (root mean square), where 0.5 was allowed and predicting no change gives 1.28. The values were 1.0 eV off, and the worst, one each of TiO₂ and ZnO, 2.5 eV. Three changes of channel on silica were 0.95 eV off, against 0.57. Six conduction edges by internal photoemission were from 0.4 eV too low to 1.4 eV too high. These figures are from before hydrogen was tethered to the anions in the melt. The channel's gap, which the barrier for electrons subtracts, is unchecked, as are the density, the permittivity and the bonds.", "properties": {}}, "known_limit": "Where our DFT code holds a lanthanide's 4f shell in the core, it uses pslibrary's PAW files with an added f projector. That projector was set by agreement with VASP, so a repeat in VASP isn't wholly independent.", "caveats": ["The barriers rest on the dipoles of the film's faces, which the potential and the assumed amount of hydrogen set, and the standard errors leave that out. The potential feels no long-range field, and nothing keeps a film unpolarised. So a stack's barriers are for the film's middle, between faces whose own can differ by 2 eV. An insulator that is grown on a sheet may meet it quite differently, and its screening of the sheet's gap isn't included.", "A stack has a gap if r²SCAN gives it over 0.3 eV at its one k-point. The others are averaged in, and the mean is unsound if they are the majority.", "The learned potential treated Pr as La. DFT has Pr with its 4f shell in the core, so the edges leave out any 4f levels.", "By our own rule, a cell is partly crystallised if its cations' strongest Bragg peak is over half a perfect crystal's. Glassy ones have 0.15 to 0.4 of it, and some lie between.", "The hybrid's gaps of these glasses can miss those of real films by about 2 eV either way. Silica's is 9.9 eV against a measured 8.9 (Afanas'ev and Stesmans, 2000).", "The quick quench leaves defects in some films, such as molecules of water, or silicon with under four anions."], "this_stack": {"electron_barrier_ev": 3.392, "hole_barrier_ev": -0.049, "r2scan_gap_at_one_k_point_ev": 0.978}, "mean_of_all_stacks": {"electron_barrier_ev": 3.466, "hole_barrier_ev": -0.124, "percent_with_a_gap": 100.0}, "partly_crystallised": false, "strongest_bragg_peak_of_the_cations": 0.484, "closest_pair_across_without_hydrogen": {"atoms": "S–O", "angstrom": 2.95}, "hydrogens_on_no_anion": 0, "oxygens_with_two_or_more_hydrogens": 0, "quench_ps": 14.4, "structure_from_learned_potential": {"lattice_angstrom": [[11.0, 0.0, 0.0], [-5.5, 9.526, 0.0], [0.0, 0.0, 25.301]], "sites_fractional": [["Mo", 0.1598, 0.6755, 0.0474], ["S", 0.8269, 0.3415, 0.9866], ["S", 0.8303, 0.343, 0.1095], ["Mo", 0.3274, 0.0086, 0.0492], ["S", 0.9928, 0.6744, 0.9861], ["S", 0.995, 0.6748, 0.1097], ["Mo", 0.1625, 0.1753, 0.0485], ["S", 0.8285, 0.8411, 0.9867], ["S", 0.8291, 0.8423, 0.1101], ["Mo", 0.3305, 0.5084, 0.048], ["S", 0.9958, 0.1742, 0.9861], ["S", 0.9959, 0.176, 0.1093], ["Mo", 0.4953, 0.8424, 0.0486], ["S", 0.1636, 0.5099, 0.9858], ["S", 0.1648, 0.5108, 0.1073], ["Mo", 0.4949, 0.3414, 0.0495], ["S", 0.1619, 0.0083, 0.9873], ["S", 0.16, 0.008, 0.1105], ["Mo", 0.6629, 0.6754, 0.049], ["S", 0.3301, 0.3408, 0.9873], ["S", 0.3275, 0.3422, 0.1104], ["Mo", 0.8289, 0.0079, 0.0481], ["S", 0.4976, 0.6749, 0.9878], ["S", 0.4958, 0.6761, 0.1103], ["Mo", 0.6624, 0.1751, 0.0487], ["S", 0.3269, 0.8443, 0.9879], ["S", 0.3251, 0.8402, 0.1097], ["Mo", 0.8284, 0.5084, 0.0486], ["S", 0.4949, 0.1749, 0.9879], ["S", 0.4943, 0.1737, 0.1105], ["Mo", 0.9942, 0.8406, 0.0484], ["S", 0.6611, 0.5074, 0.9878], ["S", 0.6624, 0.5091, 0.1107], ["Mo", 0.9954, 0.3418, 0.0472], ["S", 0.6623, 0.0091, 0.9871], ["S", 0.6639, 0.0094, 0.1097], ["O", 0.7171, 0.2607, 0.7337], ["Pr", 0.227, 0.7845, 0.6094], ["O", 0.073, 0.5243, 0.3162], ["O", 0.2581, 0.1528, 0.4277], ["Y", 0.8575, 0.3896, 0.2681], ["O", 0.128, 0.8167, 0.2816], ["Y", 0.9324, 0.4361, 0.6971], ["Y", 0.6678, 0.3488, 0.8084], ["O", 0.9329, 0.1724, 0.4275], ["O", 0.6235, 0.7761, 0.5715], ["Y", 0.8917, 0.0742, 0.2998], ["O", 0.1224, 0.7824, 0.7279], ["Y", 0.6115, 0.8035, 0.6576], ["O", 0.1848, 0.2923, 0.8179], ["O", 0.8149, 0.2474, 0.3343], ["O", 0.7676, 0.637, 0.5323], ["Y", 0.6341, 0.4668, 0.3761], ["Y", 0.7094, 0.4204, 0.5682], ["Y", 0.384, 0.9603, 0.8528], ["Y", 0.2827, 0.0273, 0.7365], ["O", 0.8319, 0.5243, 0.6422], ["O", 0.4244, 0.8267, 0.6643], ["Y", 0.5722, 0.9077, 0.5092], ["O", 0.6107, 0.0704, 0.4505], ["Y", 0.2202, 0.7412, 0.349], ["O", 0.3058, 0.7231, 0.4311], ["O", 0.7423, 0.5114, 0.2972], ["Pr", 0.8179, 0.9181, 0.4208], ["Y", 0.231, 0.4819, 0.2686], ["O", 0.4, 0.9529, 0.3251], ["Y", 0.9224, 0.0848, 0.7008], ["O", 0.6821, 0.9016, 0.8362], ["O", 0.7244, 0.9046, 0.7325], ["Pr", 0.9082, 0.7622, 0.6993], ["O", 0.9047, 0.1628, 0.7825], ["O", 0.3071, 0.0176, 0.6479], ["O", 0.079, 0.037, 0.7339], ["O", 0.4949, 0.4668, 0.4446], ["O", 0.7139, 0.2133, 0.5603], ["O", 0.5581, 0.4923, 0.8227], ["Y", 0.0246, 0.3648, 0.3775], ["O", 0.1578, 0.5805, 0.6581], ["O", 0.4925, 0.3805, 0.5501], ["O", 0.0114, 0.0007, 0.349], ["Y", 0.5986, 0.0875, 0.3647], ["O", 0.5544, 0.2737, 0.6298], ["Pr", 0.578, 0.7759, 0.2685], ["O", 0.0729, 0.5077, 0.7656], ["O", 0.8736, 0.4568, 0.8485], ["Pr", 0.1198, 0.2015, 0.4861], ["O", 0.5948, 0.1421, 0.8405], ["Y", 0.2856, 0.7065, 0.7382], ["O", 0.3169, 0.5561, 0.5485], ["Y", 0.853, 0.854, 0.5548], ["O", 0.7199, 0.0403, 0.6448], ["Y", 0.522, 0.4054, 0.2547], ["Y", 0.9023, 0.6355, 0.4608], ["O", 0.4227, 0.9241, 0.5593], ["O", 0.8867, 0.9106, 0.638], ["O", 0.7927, 0.6899, 0.3958], ["O", 0.4212, 0.6205, 0.7601], ["O", 0.4456, 0.8129, 0.886], ["Y", 0.529, 0.5817, 0.5219], ["O", 0.3428, 0.1925, 0.2686], ["O", 0.9887, 0.2863, 0.6597], ["O", 0.7164, 0.4005, 0.4775], ["Y", 0.624, 0.4208, 0.6932], ["O", 0.3686, 0.6569, 0.3228], ["Y", 0.6493, 0.7212, 0.7867], ["O", 0.2186, 0.0005, 0.8244], ["Pr", 0.3262, 0.9833, 0.2456], ["O", 0.6427, 0.2968, 0.2257], ["O", 0.2106, 0.7185, 0.8357], ["O", 0.0959, 0.7105, 0.52], ["O", 0.2101, 0.4237, 0.4316], ["O", 0.3338, 0.3719, 0.6676], ["O", 0.4581, 0.272, 0.7501], ["O", 0.0053, 0.3498, 0.5307], ["O", 0.5819, 0.7527, 0.4573], ["O", 0.8337, 0.1722, 0.2341], ["O", 0.4196, 0.9377, 0.7683], ["O", 0.8137, 0.0197, 0.5186], ["Y", 0.471, 0.264, 0.47], ["O", 0.0731, 0.7746, 0.3979], ["Y", 0.8115, 0.2621, 0.4765], ["Y", 0.9369, 0.7831, 0.3209], ["O", 0.9918, 0.9119, 0.4832], ["Y", 0.3465, 0.3929, 0.7591], ["O", 0.1191, 0.2846, 0.3135], ["O", 0.4846, 0.8958, 0.2206], ["O", 0.534, 0.2435, 0.3856], ["O", 0.0537, 0.4592, 0.2171], ["O", 0.6937, 0.9455, 0.3455], ["O", 0.8161, 0.5339, 0.7496], ["Y", 0.2542, 0.2032, 0.3451], ["O", 0.9683, 0.4744, 0.4375], ["Y", 0.9915, 0.6557, 0.8069], ["Pr", 0.0207, 0.3619, 0.8339], ["Y", 0.3282, 0.2072, 0.6036], ["O", 0.4427, 0.5442, 0.2325], ["O", 0.8865, 0.7893, 0.7983], ["Y", 0.4114, 0.5957, 0.4018], ["Y", 0.8846, 0.1725, 0.5854], ["O", 0.814, 0.8549, 0.2695], ["O", 0.1255, 0.2085, 0.5801], ["Pr", 0.0317, 0.0319, 0.8233], ["Y", 0.2027, 0.4255, 0.6189], ["Y", 0.6646, 0.054, 0.7755], ["O", 0.2999, 0.1083, 0.5259], ["Y", 0.5427, 0.0693, 0.6255], ["O", 0.4463, 0.4377, 0.3351], ["O", 0.6548, 0.6373, 0.6994], ["Pr", 0.2137, 0.9209, 0.4666], ["Y", 0.1627, 0.5573, 0.4898], ["H", 0.6343, 0.2404, 0.1954], ["H", 0.5163, 0.9124, 0.1844], ["H", 0.8446, 0.161, 0.1971], ["H", 0.0387, 0.4199, 0.1822], ["H", 0.4574, 0.7869, 0.9209], ["H", 0.2748, 0.7042, 0.8584], ["H", 0.5167, 0.4825, 0.8572], ["H", 0.606, 0.8744, 0.8625]]}, "structure_after_r2scan": {"lattice_angstrom": [[11.0, 0.0, 0.0], [-5.5, 9.526, 0.0], [0.0, 0.0, 25.301]], "sites_fractional": [["Mo", 0.1557, 0.646, 0.0312], ["S", 0.8218, 0.3111, 0.969], ["S", 0.825, 0.3132, 0.093], ["Mo", 0.3228, 0.9789, 0.0326], ["S", 0.9896, 0.6463, 0.9692], ["S", 0.9895, 0.6445, 0.0934], ["Mo", 0.1575, 0.1465, 0.0314], ["S", 0.8243, 0.8128, 0.9697], ["S", 0.8226, 0.8117, 0.0934], ["Mo", 0.3241, 0.479, 0.0308], ["S", 0.99, 0.1446, 0.9689], ["S", 0.9905, 0.147, 0.0929], ["Mo", 0.4907, 0.8132, 0.0321], ["S", 0.1568, 0.4797, 0.9686], ["S", 0.1571, 0.4786, 0.0917], ["Mo", 0.4899, 0.3127, 0.0316], ["S", 0.1566, 0.9785, 0.9702], ["S", 0.156, 0.9795, 0.0939], ["Mo", 0.6571, 0.6458, 0.0312], ["S", 0.324, 0.3122, 0.9693], ["S", 0.3238, 0.3136, 0.0933], ["Mo", 0.8236, 0.9791, 0.0316], ["S", 0.4909, 0.6471, 0.9696], ["S", 0.4902, 0.6449, 0.0931], ["Mo", 0.6576, 0.1456, 0.032], ["S", 0.3238, 0.8139, 0.9711], ["S", 0.3221, 0.8111, 0.0939], ["Mo", 0.8237, 0.4789, 0.0309], ["S", 0.4895, 0.1445, 0.9704], ["S", 0.4905, 0.1464, 0.0939], ["Mo", 0.9897, 0.8117, 0.032], ["S", 0.6566, 0.4784, 0.9693], ["S", 0.6574, 0.4797, 0.093], ["Mo", 0.9895, 0.312, 0.0304], ["S", 0.657, 0.9796, 0.9701], ["S", 0.6579, 0.9793, 0.0939], ["O", 0.7144, 0.2711, 0.7414], ["Pr", 0.2244, 0.793, 0.6132], ["O", 0.0732, 0.5288, 0.3193], ["O", 0.257, 0.1568, 0.4323], ["Y", 0.8636, 0.4015, 0.2719], ["O", 0.1279, 0.8234, 0.2879], ["Y", 0.9398, 0.4521, 0.7037], ["Y", 0.6722, 0.3659, 0.8177], ["O", 0.9312, 0.178, 0.4312], ["O", 0.6221, 0.7848, 0.5774], ["Y", 0.8909, 0.0808, 0.3043], ["O", 0.1224, 0.7882, 0.7333], ["Y", 0.6137, 0.8101, 0.6639], ["O", 0.186, 0.2984, 0.8238], ["O", 0.8162, 0.2533, 0.3368], ["O", 0.7658, 0.6447, 0.5387], ["Y", 0.6366, 0.4713, 0.3834], ["Y", 0.7071, 0.4285, 0.5749], ["Y", 0.3824, 0.9666, 0.8548], ["Y", 0.2726, 0.0326, 0.7411], ["O", 0.831, 0.5335, 0.6498], ["O", 0.426, 0.8351, 0.6674], ["Y", 0.5706, 0.9134, 0.5151], ["O", 0.6202, 0.072, 0.4545], ["Y", 0.2174, 0.7442, 0.3555], ["O", 0.3038, 0.727, 0.4362], ["O", 0.7433, 0.512, 0.3043], ["Pr", 0.8116, 0.925, 0.4268], ["Y", 0.2327, 0.4885, 0.2732], ["O", 0.4061, 0.9523, 0.3301], ["Y", 0.9157, 0.0907, 0.7037], ["O", 0.7653, 0.9334, 0.8516], ["O", 0.7142, 0.9149, 0.7411], ["Pr", 0.9021, 0.7634, 0.7072], ["O", 0.9039, 0.1765, 0.7835], ["O", 0.3015, 0.0216, 0.6525], ["O", 0.068, 0.0359, 0.7365], ["O", 0.4947, 0.474, 0.4505], ["O", 0.7086, 0.219, 0.5648], ["O", 0.5629, 0.5074, 0.8319], ["Y", 0.0246, 0.3698, 0.3824], ["O", 0.1585, 0.5891, 0.6641], ["O", 0.4912, 0.3887, 0.557], ["O", 0.009, 0.0089, 0.3532], ["Y", 0.6027, 0.0954, 0.3705], ["O", 0.552, 0.2798, 0.6369], ["Pr", 0.5719, 0.7903, 0.2748], ["O", 0.0835, 0.5277, 0.7736], ["O", 0.877, 0.471, 0.8579], ["Pr", 0.1126, 0.2008, 0.4916], ["O", 0.5983, 0.1543, 0.8471], ["Y", 0.2911, 0.7196, 0.7385], ["O", 0.3147, 0.562, 0.5538], ["Y", 0.851, 0.8613, 0.5615], ["O", 0.7168, 0.0476, 0.6504], ["Y", 0.5286, 0.4179, 0.262], ["Y", 0.9017, 0.6459, 0.4669], ["O", 0.4167, 0.933, 0.5617], ["O", 0.8692, 0.9061, 0.6461], ["O", 0.7916, 0.6973, 0.401], ["O", 0.418, 0.6333, 0.771], ["O", 0.5026, 0.8537, 0.8714], ["Y", 0.5285, 0.5899, 0.528], ["O", 0.3541, 0.2, 0.2745], ["O", 0.9829, 0.296, 0.6646], ["O", 0.7152, 0.4101, 0.4835], ["Y", 0.6258, 0.4223, 0.702], ["O", 0.3673, 0.6606, 0.328], ["Y", 0.6494, 0.7366, 0.796], ["O", 0.2056, 0.9907, 0.8291], ["Pr", 0.3297, 0.9869, 0.2538], ["O", 0.6625, 0.3368, 0.2193], ["O", 0.2082, 0.7335, 0.8546], ["O", 0.0953, 0.7172, 0.5267], ["O", 0.2086, 0.4277, 0.4367], ["O", 0.3233, 0.3769, 0.675], ["O", 0.4555, 0.2811, 0.7585], ["O", 0.0035, 0.3558, 0.5349], ["O", 0.5816, 0.759, 0.4632], ["O", 0.8354, 0.1818, 0.236], ["O", 0.4172, 0.95, 0.7713], ["O", 0.8157, 0.0265, 0.5237], ["Y", 0.4668, 0.2724, 0.4769], ["O", 0.0733, 0.7832, 0.4031], ["Y", 0.8103, 0.2715, 0.4814], ["Y", 0.9355, 0.7918, 0.3278], ["O", 0.9885, 0.9159, 0.4885], ["Y", 0.3499, 0.407, 0.7652], ["O", 0.1204, 0.2913, 0.317], ["O", 0.4914, 0.9122, 0.2182], ["O", 0.5366, 0.2477, 0.3938], ["O", 0.0628, 0.4711, 0.217], ["O", 0.6921, 0.9514, 0.3495], ["O", 0.8224, 0.5386, 0.7577], ["Y", 0.2535, 0.2092, 0.3506], ["O", 0.9676, 0.4821, 0.4414], ["Y", 0.9996, 0.6712, 0.8135], ["Pr", 0.0188, 0.3657, 0.8362], ["Y", 0.3243, 0.2151, 0.6099], ["O", 0.4472, 0.5543, 0.2374], ["O", 0.8823, 0.7902, 0.8005], ["Y", 0.4116, 0.5997, 0.4076], ["Y", 0.8806, 0.1814, 0.5901], ["O", 0.8077, 0.8595, 0.274], ["O", 0.1164, 0.2104, 0.5872], ["Pr", 0.0161, 0.0337, 0.8251], ["Y", 0.1972, 0.4304, 0.6236], ["Y", 0.6625, 0.0715, 0.7794], ["O", 0.2921, 0.1203, 0.5318], ["Y", 0.5378, 0.0739, 0.6294], ["O", 0.4483, 0.443, 0.3413], ["O", 0.6475, 0.6394, 0.7121], ["Pr", 0.2109, 0.9276, 0.474], ["Y", 0.1609, 0.5623, 0.4947], ["H", 0.6443, 0.2702, 0.1917], ["H", 0.5627, 0.9731, 0.1936], ["H", 0.8577, 0.1809, 0.1994], ["H", 0.0493, 0.4288, 0.1827], ["H", 0.4684, 0.7666, 0.8903], ["H", 0.2564, 0.6813, 0.855], ["H", 0.5113, 0.4884, 0.8646], ["H", 0.6883, 0.9261, 0.873]]}, "definitions": "The barrier for holes is the channel's valence edge less the insulator's, and that for electrons is the insulator's conduction edge less the channel's. By our own rule, the glass's valence edge passes over one filled level for every 20 anions, which in oxides usually puts it 0.2 to 0.7 eV under the highest, and with nitrogen can put it further. Its conduction edge passes over up to as many empty levels that are spread over fewer than ten atoms.", "run_times": ["r²SCAN and HSE06 on the channel in our DFT code, 2 runs (3 to 12 atoms): 8 to 30 s each on 16 vCPUs (AMD EPYC, Intel Xeon).", "melt, quench and vibrations of the glass with PET-MAD, 6 runs (100 atoms): 2,038 to 2,684 s each on 4 vCPUs (AMD EPYC).", "r²SCAN relaxation of the glass in our DFT code, 6 runs (100 atoms): 202 to 702 s each on 16 vCPUs (AMD EPYC).", "levels of the glass in our DFT code, once with HSE06 and twice with dielectric-dependent PBE0, 6 runs (100 atoms): 234 to 413 s each on 16 vCPUs (AMD EPYC, Intel Xeon).", "melt and quench of the film with PET-MAD, 16 runs (122 atoms): 1,255 to 2,001 s each on 4 vCPUs (AMD EPYC).", "relaxation of the sheet on the film with PET-MAD and D3, 16 runs (158 atoms): 314 to 650 s each on 4 vCPUs (AMD EPYC, Intel Xeon).", "r²SCAN+rVV10 relaxation of the stack in our DFT code, 15 runs (158 atoms): 95 to 262 s each on 16 vCPUs (AMD EPYC, Intel Xeon).", "r²SCAN+rVV10 relaxation of the stack in our DFT code, with no result as it stopped with an error, 2 runs: 25 to 27 s each on 16 vCPUs (AMD EPYC)."]}